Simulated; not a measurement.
{"formula": "Li4Ta3NbO12", "space_group": "R3", "property": "vacancy", "of": {"defect": "Nb vacancy", "charge": 0}, "method": {"name": "r²SCAN supercell, relaxed in a fixed cell", "program": "our DFT code", "known_error": "In 25 pure metals the vacancy's energy was 0.3 eV from the measured one on average and up to 1.1 eV off, and five vacancies other than O's in compounds with a gap were 0.2 to 1.1 eV too low; no alloy or metallic compound was checked, and of magnetic compounds only two oxides, whose O vacancies were 0.3 and 0.9 eV too high."}, "notes": ["It is in a supercell of 80 atoms that repeats every 10.3 Å.", "In the compound the chemical potential of Nb is at most its element's, and wherever it is lower, the vacancy costs less by as much.", "Only the neutral defect was calculated, though in a crystal with a gap a charged one may cost less.", "The values leave out spin–orbit coupling.", "The remaining notes are on the crystal's structure and ground state.", "In a wide-gap oxide of Ti, V, Nb, Ta, Mo or W, the gap in r²SCAN is typically 0 to 15% below the measured edge of absorption, by our tests."], "caution": "Some of these results are doubtful; see the notes after them.", "structure": {"cell": {"a": 5.136, "c": 27.638}, "sites": [["Li", "3a", 0, 0, 0], ["Li", "3a", 0, 0, 0.2489], ["Li", "3a", 0, 0, 0.4987], ["Li", "3a", 0, 0, 0.7482], ["Ta", "3a", 0, 0, 0.1405], ["Ta", "3a", 0, 0, 0.3905], ["Ta", "3a", 0, 0, 0.8904], ["Nb", "3a", 0, 0, 0.6402], ["O", "9b", 0.0459, 0.7025, 0.3567], ["O", "9b", 0.0469, 0.3439, 0.1067], ["O", "9b", 0.0469, 0.3436, 0.6066], ["O", "9b", 0.0471, 0.703, 0.8567]], "relaxed_in": "r²SCAN", "starting_structure": "an ordered model of a disordered alloy, made by putting other elements into a structure from the Materials Project or the Crystallography Open Database and relaxing it with the learned potential PET-OMat"}, "values": {"formation_energy_with_its_atom_put_in_its_element_eV": 14.62, "the_same_with_no_atom_moved_eV": 19.81, "element_as": "bcc Nb (space group Im-3m)", "change_of_net_moment_muB": 1.0, "is_lower_by_another_search": true}, "ground_state": {"method": "r²SCAN", "program": "our DFT code", "energy_above_hull_meV_per_atom": 1, "magnetic_order": "none"}, "notes_on_the_results": {"notes": ["Relaxing moves the nearest atoms: 6 O by between 0.91 Å inwards and 0.17 Å outwards. That counts only the distance from the site, and the whole move is up to 1.82 Å. The distances that shorten by 0.4 Å or more, to under 3.6 Å, are 2 O–O from 2.87 to 1.35 Å, 1 Li–Li from 3.73 to 3.32 Å, 1 O–Ta from 4.61 to 3.25 Å, 1 O–Ta from 3.83 to 3.32 Å, 1 Li–O from 3.41 to 2.91 Å, 1 Li–O from 4.59 to 2.99 Å and 8 more, which may include new bonds. One further Li atom moves by 0.7 Å.", "The crystal's gap in r²SCAN is 4.15 eV, and the vacancy leaves 1.0 electrons in it, about 0.4 eV above the valence band, and 1.0 empty states in it, about 2.0 eV above the valence band. Further filled levels lie up to about 0.2 eV above the valence band.", "Many real oxides, nitrides and halides trap a hole on one or two anions beside a cation's vacancy, and a functional without exact exchange tends to spread it. So such a vacancy's empty levels may lie much deeper in the gap, and nothing here shows that it is a shallow acceptor.", "A learned potential (PET-OMat) gave DFT its first guess. It also pushed the atoms around this vacancy to look for other minima, and the lowest that it reached in that way led DFT to the form that counts. Such a search can miss a still lower one. Six further starting structures for DFT had a new bond or two between the vacancy's anions. Those gave no clearly lower form. Also relaxed: the same site from a starting structure with bonded anions, 0.66 eV higher (its largest move is O's 1.74 Å and its shortest new contact is O–O at 1.31 Å); the same site from a starting structure with bonded anions, 0.72 eV higher (its largest move is O's 1.86 Å and its shortest new contact is O–O at 1.29 Å); the same site from a starting structure with bonded anions, 1.03 eV higher (its largest move is O's 1.75 Å and its shortest new contact is O–O at 1.31 Å); the same site from a starting structure with bonded anions, 1.83 eV higher; the same site from a starting structure with bonded anions, 2.24 eV higher; the same site from the undistorted crystal, 4.27 eV higher.", "Our separate study of its charges, by VASP in the same functional, gave the neutral vacancy 14.24 eV against its element. So a lower form may have been missed here, though that study's supercell and single k-point may account for a few tenths of an eV."]}, "run_times": {"this_property": ["The learned potential PET-OMat, relaxations of a supercell with a vacancy (79 atoms, 1 defect position): 75 s on 16 vCPUs (Intel Xeon).", "Our DFT code, r²SCAN relaxation in a fixed cell, 16 runs (2×2×2 k-mesh): from 43 s (80 atoms, 6 steps) to 2.1 min (79 atoms, 24 steps) on 16 vCPUs (AMD EPYC), summing to 21 min.", "Our DFT code, r²SCAN relaxation in a fixed cell (79 atoms, 2×2×2 k-mesh, spin-polarised, 6 steps): 88 s on 4 vCPUs (Intel Xeon 6975P-C).", "Our DFT code, r²SCAN single point, 16 runs (79 atoms, spin-polarised): from 24 s (2×2×2 k-mesh) to 92 s (25 k-points) on 16 vCPUs (AMD EPYC), summing to 11 min.", "Our DFT code, r²SCAN single point, 3 runs: from 14 s (20 atoms, 100 k-points) to 42 s (79 atoms, 2×2×2 k-mesh, spin-polarised) on 4 vCPUs, summing to 94 s.", "Together these used 9.2 vCPU-hours.", "Its runs, timed or not, include those on the perfect crystal, but not any shared ones behind its element's energy."]}}